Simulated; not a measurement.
{"formula": "Ba3BiTe2O9", "space_group": "P-3m1", "property": "Bader charges", "method": {"name": "r²SCAN, with Bader's analysis of the density", "program": "our DFT code", "known_error": "In our tests on over 100 crystals, our DFT code's and VASP's mean charges of an element differed by 0.01 e in the median, and by about 0.3 e at most, in perchlorates, where our DFT code's match a calculation with all the electrons."}, "notes": ["A Bader charge is not an oxidation state: in a salt it's usually smaller, and in an alloy it also counts how the atoms share the space.", "Our own script averages the atoms' charges, and gives any maximum of the density on a bond between two like atoms of a non-metal or metalloid to those atoms.", "Electrons between the atoms, as in an electride, count as an atom's unless the density has a maximum there.", "The values leave out spin–orbit coupling."], "values": {"mean_charges_e": {"Ba": 1.62, "Bi": 1.94, "Te": 2.53, "O": -1.32}, "mean_basin_volumes_Å3": {"Ba": 24.2, "Bi": 16.4, "Te": 12.0, "O": 14.5}}, "structure": {"cell": {"a": 6.127, "c": 7.498}, "sites": [["Ba", "1a", 0, 0, 0], ["Ba", "2d", "1/3", "2/3", 0.322], ["Bi", "1b", 0, 0, 0.5], ["Te", "2d", "1/3", "2/3", 0.8323], ["O", "3e", 0.5, 0, 0], ["O", "6i", 0.1773, 0.8227, 0.6768]], "relaxed_in": "r²SCAN", "starting_structure": "a calculated one from the Alexandria database"}, "ground_state": {"method": "r²SCAN", "program": "our DFT code", "energy_above_hull_meV_per_atom": 133, "magnetic_order": "none"}, "notes_on_the_results": {"notes": ["The remaining notes are on the crystal's structure and ground state.", "Spin–orbit coupling takes the ground state's density of states at the Fermi level from 0.10 to 0.14 per eV per atom."]}, "run_times": {"this_property": ["Our DFT code, r²SCAN single point with Bader charges (15 atoms, 448 k-points): 6 s on 16 vCPUs (AMD EPYC)."]}}